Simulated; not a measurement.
{"series": "on hydroxylated hexagonal La₂O₃(0001), with 10.0 OH per nm²: LaCp₃ loses one Cp after another, the first as it arrives from the gas", "what_changes": "the number of ligands already lost", "about": "These values are gathered from the members' own records, and the series may have further members that aren't given here. A pair of members is compared in the methods that have both. The methods disagree on it if two put it in opposite orders, each by more than any stated margin, and it's otherwise too close to tell if one is within that margin. Signs are counted likewise. A percentage is null where the mean size is within the margin. Agreement between methods doesn't show that they're right.", "quantities": [{"quantity": "the barrier from the lowest earlier minimum on the surface to the saddle, in eV", "methods_and_checks": ["Plane-wave PAW DFT on slabs in the DFT code, with no zero-point terms. A learned potential proposed the structures, r²SCAN+rVV10 converged them, and any other method is a single point on those. This sort of step missed our check against measurements. Against 4 measured apparent activation energies, of silanes with silica's OH and of water with Al–CH₃, with zero-point terms added, r²SCAN+rVV10 was off by 0.27 eV on average (31% of their mean size), and too low in 2. On the same structures the error was 0.26 eV (30%) in HSE06-D3(BJ), 0.28 eV (33%) in rev-vdW-DF2, 0.48 eV (56%) in RPBE. Of 5 differences over 0.3 eV between those cases, r²SCAN+rVV10 had the right sign in 3, and was off by 0.45 eV (55%) on average. One reference was measured in supercritical CO₂, and one is our slope through two measured rates. No barrier of a metal precursor, or on a nitride, was checked. As a rough test of energies, one molecule's ligand exchanges in r²SCAN+rVV10 released this share of a whole cycle's measured heat, which includes the film's condensation: 72% for Al₂O₃. RPBE has no dispersion term, so can put a state that dispersion binds, as it does a large adsorbed molecule, far too high. The methods' agreement is therefore also counted without it."], "members": [{"member": "0", "note": "Its own record lists a doubt. Its path starts with a bond already parted, so its barrier may be only a later part's.", "r²SCAN+rVV10": 0.69, "HSE06-D3(BJ)": 0.68, "rev-vdW-DF2": 0.62, "RPBE": 0.82, "ωB97M-V": 0.96}, {"member": "1", "r²SCAN+rVV10": 1.08, "HSE06-D3(BJ)": 1.16, "rev-vdW-DF2": 0.93, "RPBE": 0.93, "ωB97M-V": 1.36}], "agreement": {"margin": 0.03, "all methods but RPBE": {"on_each_member's_sign": {"agree": 2, "disagree": 0}, "on_each_pair's_order": {"agree": 1, "disagree": 0}}, "all methods": {"on_each_member's_sign": {"agree": 2, "disagree": 0}, "on_each_pair's_order": {"agree": 1, "disagree": 0}}, "HSE06-D3(BJ) against r²SCAN+rVV10": {"on_each_member's_sign": {"agree": 2, "disagree": 0}, "on_each_pair's_order": {"agree": 1, "disagree": 0}, "mean_difference": 0.035, "mean_absolute_difference_as_percent_of_the_mean_size": 5.1, "mean_absolute_difference_in_changes_between_members_as_percent_of_their_mean_size": 23.1}, "rev-vdW-DF2 against r²SCAN+rVV10": {"on_each_member's_sign": {"agree": 2, "disagree": 0}, "on_each_pair's_order": {"agree": 1, "disagree": 0}, "mean_difference": -0.11, "mean_absolute_difference_as_percent_of_the_mean_size": 12.4, "mean_absolute_difference_in_changes_between_members_as_percent_of_their_mean_size": 20.5}, "ωB97M-V against r²SCAN+rVV10": {"on_each_member's_sign": {"agree": 2, "disagree": 0}, "on_each_pair's_order": {"agree": 1, "disagree": 0}, "mean_difference": 0.275, "mean_absolute_difference_as_percent_of_the_mean_size": 31.1, "mean_absolute_difference_in_changes_between_members_as_percent_of_their_mean_size": 2.6}, "RPBE against r²SCAN+rVV10": {"on_each_member's_sign": {"agree": 2, "disagree": 0}, "on_each_pair's_order": {"agree": 1, "disagree": 0}, "mean_difference": -0.01, "mean_absolute_difference_as_percent_of_the_mean_size": 15.8, "mean_absolute_difference_in_changes_between_members_as_percent_of_their_mean_size": 71.8}}}, {"quantity": "the largest rise on the whole way from the reactants to the products, any desorption included, in eV", "methods_and_checks": ["Plane-wave PAW DFT on slabs in the DFT code, with no zero-point terms. A learned potential proposed the structures, r²SCAN+rVV10 converged them, and any other method is a single point on those. This sort of step missed our check against measurements. Against 4 measured apparent activation energies, of silanes with silica's OH and of water with Al–CH₃, with zero-point terms added, r²SCAN+rVV10 was off by 0.27 eV on average (31% of their mean size), and too low in 2. On the same structures the error was 0.26 eV (30%) in HSE06-D3(BJ), 0.28 eV (33%) in rev-vdW-DF2, 0.48 eV (56%) in RPBE. Of 5 differences over 0.3 eV between those cases, r²SCAN+rVV10 had the right sign in 3, and was off by 0.45 eV (55%) on average. One reference was measured in supercritical CO₂, and one is our slope through two measured rates. No barrier of a metal precursor, or on a nitride, was checked. As a rough test of energies, one molecule's ligand exchanges in r²SCAN+rVV10 released this share of a whole cycle's measured heat, which includes the film's condensation: 72% for Al₂O₃. RPBE has no dispersion term, so can put a state that dispersion binds, as it does a large adsorbed molecule, far too high. The methods' agreement is therefore also counted without it."], "members": [{"member": "0", "note": "Its own record lists a doubt. Its path starts with a bond already parted, so its barrier may be only a later part's.", "r²SCAN+rVV10": 1.19, "HSE06-D3(BJ)": 1.21, "rev-vdW-DF2": 0.95, "RPBE": 0.89, "ωB97M-V": 1.31}, {"member": "1", "r²SCAN+rVV10": 1.81, "HSE06-D3(BJ)": 1.89, "rev-vdW-DF2": 1.49, "RPBE": 0.93, "ωB97M-V": 2.0}], "agreement": {"margin": 0.03, "all methods but RPBE": {"on_each_member's_sign": {"agree": 2, "disagree": 0}, "on_each_pair's_order": {"agree": 1, "disagree": 0}}, "all methods": {"on_each_member's_sign": {"agree": 2, "disagree": 0}, "on_each_pair's_order": {"agree": 1, "disagree": 0}}, "HSE06-D3(BJ) against r²SCAN+rVV10": {"on_each_member's_sign": {"agree": 2, "disagree": 0}, "on_each_pair's_order": {"agree": 1, "disagree": 0}, "mean_difference": 0.05, "mean_absolute_difference_as_percent_of_the_mean_size": 3.3, "mean_absolute_difference_in_changes_between_members_as_percent_of_their_mean_size": 9.7}, "rev-vdW-DF2 against r²SCAN+rVV10": {"on_each_member's_sign": {"agree": 2, "disagree": 0}, "on_each_pair's_order": {"agree": 1, "disagree": 0}, "mean_difference": -0.28, "mean_absolute_difference_as_percent_of_the_mean_size": 18.7, "mean_absolute_difference_in_changes_between_members_as_percent_of_their_mean_size": 12.9}, "ωB97M-V against r²SCAN+rVV10": {"on_each_member's_sign": {"agree": 2, "disagree": 0}, "on_each_pair's_order": {"agree": 1, "disagree": 0}, "mean_difference": 0.155, "mean_absolute_difference_as_percent_of_the_mean_size": 10.3, "mean_absolute_difference_in_changes_between_members_as_percent_of_their_mean_size": 11.3}, "RPBE against r²SCAN+rVV10": {"on_each_member's_sign": {"agree": 2, "disagree": 0}, "on_each_pair's_order": {"agree": 1, "disagree": 0}, "mean_difference": -0.59, "mean_absolute_difference_as_percent_of_the_mean_size": 39.3, "mean_absolute_difference_in_changes_between_members_as_percent_of_their_mean_size": 93.5}}}, {"quantity": "the reaction energy, in eV", "methods_and_checks": ["Plane-wave PAW DFT on slabs in the DFT code, with no zero-point terms. A learned potential proposed the structures, r²SCAN+rVV10 converged them, and any other method is a single point on those. This sort of step missed our check against measurements. Against 4 measured apparent activation energies, of silanes with silica's OH and of water with Al–CH₃, with zero-point terms added, r²SCAN+rVV10 was off by 0.27 eV on average (31% of their mean size), and too low in 2. On the same structures the error was 0.26 eV (30%) in HSE06-D3(BJ), 0.28 eV (33%) in rev-vdW-DF2, 0.48 eV (56%) in RPBE. Of 5 differences over 0.3 eV between those cases, r²SCAN+rVV10 had the right sign in 3, and was off by 0.45 eV (55%) on average. One reference was measured in supercritical CO₂, and one is our slope through two measured rates. No barrier of a metal precursor, or on a nitride, was checked. As a rough test of energies, one molecule's ligand exchanges in r²SCAN+rVV10 released this share of a whole cycle's measured heat, which includes the film's condensation: 72% for Al₂O₃. RPBE has no dispersion term, so can put a state that dispersion binds, as it does a large adsorbed molecule, far too high. The methods' agreement is therefore also counted without it."], "members": [{"member": "0", "note": "Its own record lists a doubt. Its path starts with a bond already parted, so its barrier may be only a later part's.", "r²SCAN+rVV10": -1.17, "HSE06-D3(BJ)": -1.44, "rev-vdW-DF2": -1.04, "RPBE": 0.04, "ωB97M-V": -1.22}, {"member": "1", "r²SCAN+rVV10": 1.75, "HSE06-D3(BJ)": 1.74, "rev-vdW-DF2": 1.39, "RPBE": 0.28, "ωB97M-V": 1.97}], "agreement": {"margin": 0.03, "all methods but RPBE": {"on_each_member's_sign": {"agree": 2, "disagree": 0}, "on_each_pair's_order": {"agree": 1, "disagree": 0}}, "all methods": {"on_each_member's_sign": {"agree": 1, "disagree": 1}, "on_each_pair's_order": {"agree": 1, "disagree": 0}}, "HSE06-D3(BJ) against r²SCAN+rVV10": {"on_each_member's_sign": {"agree": 2, "disagree": 0}, "on_each_pair's_order": {"agree": 1, "disagree": 0}, "mean_difference": -0.14, "mean_absolute_difference_as_percent_of_the_mean_size": 9.6, "mean_absolute_difference_in_changes_between_members_as_percent_of_their_mean_size": 8.9}, "rev-vdW-DF2 against r²SCAN+rVV10": {"on_each_member's_sign": {"agree": 2, "disagree": 0}, "on_each_pair's_order": {"agree": 1, "disagree": 0}, "mean_difference": -0.115, "mean_absolute_difference_as_percent_of_the_mean_size": 16.8, "mean_absolute_difference_in_changes_between_members_as_percent_of_their_mean_size": 16.8}, "ωB97M-V against r²SCAN+rVV10": {"on_each_member's_sign": {"agree": 2, "disagree": 0}, "on_each_pair's_order": {"agree": 1, "disagree": 0}, "mean_difference": 0.085, "mean_absolute_difference_as_percent_of_the_mean_size": 9.2, "mean_absolute_difference_in_changes_between_members_as_percent_of_their_mean_size": 9.2}, "RPBE against r²SCAN+rVV10": {"on_each_member's_sign": {"agree": 1, "disagree": 1}, "on_each_pair's_order": {"agree": 1, "disagree": 0}, "mean_difference": -0.13, "mean_absolute_difference_as_percent_of_the_mean_size": 91.8, "mean_absolute_difference_in_changes_between_members_as_percent_of_their_mean_size": 91.8}}}]}